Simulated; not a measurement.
{"formula": "Hf2Au2In", "space_group": "P4_2/mnm", "property": "electric field gradients and quadrupole couplings", "method": {"name": "r²SCAN", "program": "dft", "known_error": "These runs use's own PAW data, which differ from the ground state's."}, "notes": ["The gradients are for atoms at rest. Vzz is the tensor's principal value of largest size. A coupling is the size of eQVzz/h, for the isotope's tabulated quadrupole moment Q (Stone, IAEA, INDC(NDS)-0833, 2021). A site's number counts its element's sites in the structure's order.", "Spin–orbit coupling is left out, which can move the gradients at and beside Hf, Au and In. In our tests it moved some heavy elements' by next to nothing, and Bi's in Bi₂Se₃ by over half."], "caution": "Some of these results are doubtful; see the notes after them.", "values": {"sites": {"Hf1": {"Vzz_1e21_V_per_m2": 18.9, "asymmetry": 0.44, "isotope": "177Hf", "quadrupole_coupling_size_MHz": 1537, "highest_NQR_line_MHz": 323}, "Hf2": {"Vzz_1e21_V_per_m2": 23.5, "asymmetry": 0.42, "isotope": "177Hf", "quadrupole_coupling_size_MHz": 1912, "highest_NQR_line_MHz": 402}, "Au": {"Vzz_1e21_V_per_m2": 13.8, "asymmetry": 0.59, "Vzz_axis": "at right angles to c", "isotope": "197Au", "quadrupole_coupling_size_MHz": 182, "highest_NQR_line_MHz": 96.4}, "In": {"Vzz_1e21_V_per_m2": 3.7, "asymmetry": 0.0, "isotope": "115In", "quadrupole_coupling_size_MHz": 69.1, "highest_NQR_line_MHz": 11.5}}}, "structure": {"cell": {"a": 7.548, "c": 6.978}, "sites": [["Hf", "4f", 0.1483, 0.1483, 0], ["Hf", "4g", 0.304, 0.696, 0], ["Au", "8j", 0.3708, 0.3708, 0.2067], ["In", "4d", 0, 0.5, 0.25]], "relaxed_in": "r²SCAN", "starting_structure": "a calculated one from the Open Quantum Materials Database"}, "ground_state": {"method": "r²SCAN", "program": "dft", "energy_above_hull_meV_per_atom": 23, "magnetic_order": "none"}, "notes_on_the_results": {"notes": ["By Löwdin's projections in the DFT code, Au's d orbitals hold 9.46 electrons, and dxy + dx²−y² − (dxz + dyz)/2 − dz² is −0.03, with z along the axis of Vzz. These counts move charge from anions to cations, so they compare only between sites with like neighbours, and to about 0.03 electron. A positive imbalance makes Vzz more positive, but uneven p orbitals, which aren't counted, often outweigh it.", "The gradient at Au is less sure than the known error says. Those of linear gold(I) were 11 to 38% too small, and those of square-planar gold(III) up to 1.9 mm/s off, most of all where the measured one is near zero.", "At Hf1, Hf2 and In, a coarser mesh of k-points may change the gradient by up to a quarter, or by 0.04 × 10²¹ V/m² where it is small."]}, "run_times": {"this_property": ["r²SCAN single point with electric field gradients (20 atoms, 490 k-points): 3.4 min on 4 vCPUs (Intel Xeon).", "r²SCAN single point with electric field gradients on a coarser k-mesh as a check (20 atoms, 250 k-points): 2.5 min on 4 vCPUs (Intel Xeon).", "r²SCAN single point (20 atoms, 250 k-points): 37 s on 16 vCPUs (AMD EPYC).", "Together these used 33 vCPU-minutes."]}}